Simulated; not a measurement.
{"formula": "MoPt9In2", "space_group": "P4/mmm", "property": "altermagnetism and spin splitting", "method": {"name": "r²SCAN", "program": "dft", "known_error": "Its classing of a given order agreed with a second analysis for all 137 antiferromagnets in our tests, so it is as sure as the calculated order and structure."}, "notes": ["The values leave out spin–orbit coupling.", "The remaining notes are on the crystal's structure and ground state.", "r²SCAN can give a metal moments that are too large, or that the real one lacks, and can choose the wrong order."], "caution": "The crystal's structure or ground state is in some doubt; see the notes after the results.", "values": {"is_altermagnet": false, "largest_spin_moment_within_a_sphere_μB": 0.73}, "structure": {"cell": {"a": 3.987, "c": 11.985}, "sites": [["Mo", "1a", 0, 0, 0], ["Pt", "1c", 0.5, 0.5, 0], ["Pt", "2e", 0, 0.5, 0.5], ["Pt", "2h", 0.5, 0.5, 0.3292], ["Pt", "4i", 0, 0.5, 0.1573], ["In", "2g", 0, 0, 0.3341]], "relaxed_in": "r²SCAN", "starting_structure": "a calculated one from the Alexandria database"}, "ground_state": {"method": "r²SCAN", "program": "dft", "energy_above_hull_meV_per_atom": 0, "magnetic_order": "antiferromagnetic", "kind_of_order_is_decided_in_this_method": false}, "notes_on_the_results": {"notes": ["In the calculated order, spins are parallel out to 11.96 Å, and opposed in all of the Mo–Mo pairs at 11.98 Å and in none at 12.61 Å. The real crystal's pattern can be another.", "It isn't an altermagnet, since a translation takes one spin's atoms to the other's, which makes the two spins' bands the same at every k-point. None of the orders that were searched is one.", "The remaining notes are on the crystal's structure and ground state.", "The magnetic order is undecided, since the lowest states are too close to rank with confidence."]}}